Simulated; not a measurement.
{"formula": "Sr6CaMg2", "space_group": "C2/m", "property": "electric field gradients and quadrupole couplings", "method": {"name": "r²SCAN", "program": "dft", "known_error": "In our tests on 74 crystals, 83 quadrupole couplings of various elements lay typically 10% from the measured ones, and within 25% four times in five, though small ones can be far off."}, "notes": ["The gradients are for atoms at rest. Vzz is the tensor's principal value of largest size. A coupling is the size of eQVzz/h, for the isotope's tabulated quadrupole moment Q (Stone, IAEA, INDC(NDS)-0833, 2021). A site's number counts its element's sites in the structure's order."], "caution": "Some of these results are doubtful; see the notes after them.", "values": {"sites": {"Sr1": {"Vzz_1e21_V_per_m2": -1.62, "asymmetry": 0.1, "isotope": "87Sr", "quadrupole_coupling_size_MHz": 11.9, "highest_NQR_line_MHz": 1.98}, "Sr2": {"Vzz_1e21_V_per_m2": 0.72, "asymmetry": 0.59, "isotope": "87Sr", "quadrupole_coupling_size_MHz": 5.29, "highest_NQR_line_MHz": 0.856}, "Sr3": {"Vzz_1e21_V_per_m2": 2.79, "asymmetry": 0.77, "isotope": "87Sr", "quadrupole_coupling_size_MHz": 20.5, "highest_NQR_line_MHz": 3.25}, "Ca": {"Vzz_1e21_V_per_m2": 1.18, "asymmetry": 0.19, "isotope": "43Ca", "quadrupole_coupling_size_MHz": 1.17, "highest_NQR_line_MHz": 0.249}, "Mg": {"Vzz_1e21_V_per_m2": 0.33, "asymmetry": 0.29, "Vzz_axis": "along b", "isotope": "25Mg", "quadrupole_coupling_size_MHz": 1.57, "highest_NQR_line_MHz": 0.464}}}, "structure": {"cell": {"a": 15.457, "b": 4.199, "c": 13.421, "beta": 106.37}, "sites": [["Sr", "4i", 0.0352, 0, 0.3312], ["Sr", "4i", 0.3084, 0, 0.396], ["Sr", "4i", 0.3305, 0, 0.1143], ["Ca", "2a", 0, 0, 0], ["Mg", "4i", 0.3464, 0, 0.8218]], "relaxed_in": "r²SCAN", "starting_structure": "a calculated one from the Alexandria database"}, "ground_state": {"method": "r²SCAN", "program": "dft", "energy_above_hull_meV_per_atom": 67, "magnetic_order": "none"}, "notes_on_the_results": {"notes": ["At Mg, a coarser mesh of k-points changes the gradient by 5%.", "At Sr1, Sr2, Sr3 and Ca, a coarser mesh of k-points may change the gradient by up to a quarter, or by 0.04 × 10²¹ V/m² where it is small."]}, "run_times": {"this_property": ["r²SCAN single point with electric field gradients, 2 runs (9 atoms): 21 s (540 k-points) and 31 s (960 k-points) on 16 vCPUs (AMD EPYC)."]}}